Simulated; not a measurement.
{"formula": "CrPd3Au2", "space_group": "Cmmm", "property": "Mössbauer parameters", "of": {"nucleus": "197Au"}, "method": {"name": "r²SCAN", "program": "dft", "known_error": "Those of linear gold(I) were 11 to 38% too small, and those of square-planar gold(III) up to 1.9 mm/s off, most of all where the measured one is near zero. These runs use the DFT code's usual PAW data, as the ground state did."}, "notes": ["The hyperfine field rests on the calculated magnetic order, leaves out its orbital and dipolar parts, which can be as large, and isn't given as a value. It has hardly been tested at this nucleus, and may be several times off.", "Spin–orbit coupling is left out, which can move the gradients at and beside Au. In our tests it moved some heavy elements' by next to nothing, and Bi's in Bi₂Se₃ by over half.", "The gradients are those of the magnetic state, whose order, uneven filling of the orbitals or slight distortion can give a site a gradient or an asymmetry that the structure's symmetry forbids.", "The remaining notes are on the crystal's structure and ground state.", "r²SCAN puts the magnetic metals Cr, Fe and Co too low in energy beside many of their compounds, so one that has been made can seem unstable, most of all where that element is among its competing phases.", "r²SCAN can give a metal moments that are too large, or that the real one lacks, and can choose the wrong order."], "structure": {"cell": {"a": 3.997, "b": 12.071, "c": 3.905}, "sites": [["Cr", "2a", 0, 0, 0], ["Pd", "2c", 0.5, 0, 0.5], ["Pd", "4j", 0, 0.1638, 0.5], ["Au", "4i", 0, 0.337, 0]], "relaxed_in": "r²SCAN", "starting_structure": "a guess, made by putting other elements into another crystal's structure, and relaxing or resizing it with learned potentials"}, "values": {"sites": {"Au": {"isomer_shift_mm_per_s": null, "quadrupole_splitting_mm_per_s": -0.72, "Vzz_1e21_V_per_m2": -6.7, "asymmetry": 0.22, "Vzz_axis": "along c", "contact_hyperfine_field_T": null}}}, "ground_state": {"method": "r²SCAN", "program": "dft", "energy_above_hull_meV_per_atom": 1, "magnetic_order": "antiferromagnetic"}, "notes_on_the_results": {"notes": ["The parameters are for atoms at rest. Velocities are for the γ ray of 77.3 keV. The splitting has the sign of eQVzz, for the ground level's tabulated quadrupole moment Q of +547 mb (Stone, IAEA, INDC(NDS)-0833, 2021).", "At Au the isomer shift comes out as +1.57 mm/s.", "At Au the calculation gives a contact hyperfine field of size 2.5 T.", "By Löwdin's projections in the DFT code, Au's d orbitals hold 9.71 electrons, and dxy + dx²−y² − (dxz + dyz)/2 − dz² is −0.01, with z along the axis of Vzz. These counts move charge from anions to cations, so they compare only between sites with like neighbours, and to about 0.03 electron. A positive imbalance makes Vzz more positive, but uneven p orbitals, which aren't counted, often outweigh it.", "The isomer shift is against a source in Pt, from the density at the nucleus by a straight line that is fitted to the measured shifts of 12 sites. It misses those by nearly a fifth of their range, so the shift isn't given as a value."]}, "run_times": {"this_property": ["r²SCAN single point with electric field gradients (12 atoms, 1,152 k-points, spin-polarised): 1.8 min on 16 vCPUs (Intel Xeon).", "r²SCAN single point with electric field gradients on a coarser k-mesh as a check (12 atoms, 486 k-points, spin-polarised): 2.6 min on 16 vCPUs (Intel Xeon).", "r²SCAN single point (12 atoms, 486 k-points, spin-polarised): 73 s on 16 vCPUs (AMD EPYC).", "Together these used 90 vCPU-minutes."]}}